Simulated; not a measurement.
{"material": "amorphous SiO₂/largely crystalline HfO₂ with an oxide layer of 50% Hg and 50% La", "family": "dipole layers between amorphous silica and largely crystalline hafnia", "design": {"dopant": "La", "codopant": "Hg", "share": 50}, "added_cations_1e14_per_cm2": {"Hg": 3.63, "La": 3.63}, "method": "Learned potentials made this structure. NEP89 quenched the two films, and PET-MAD relaxed them, and then, with every mass set to 25 u, melted the middle of the stack at 5000 K, held it at 3200 K for 4.5 ps, cooled it to 1400 K in 9 ps and then to 100 K, and relaxed it. r²SCAN at 500 eV (PAW, Γ point, dipole correction) then relaxed it for up to 12 steps, towards 0.12 eV/Å. Atoms tagged 0 stayed where the potentials put them, and those tagged 2 moved as one body. The undoped stacks' and crystalline oxides' values were calculated beforehand in the DFT code, with the same PAW files. A threshold shift is the vacuum step of a blank, which is the same stack with a layer of HfO₂, less this stack's.", "check_against_measurements": {"summary": "This method missed its check against measured shifts twice. At first, against the stack with no layer, only three of La, Al, Y, Mg and Sc had the right sign, where four were asked. The blank was brought in after that, and Ti, Ta, Sr and three lanthanides were tried, the last with Y standing in for them in the melt. Differences between layers were then 0.32 V off (root mean square), where 0.25 was allowed and predicting no change gives 0.44. Against the blank, ten of the 11 shifts were too negative, and two of the three measured as positive weren't reproduced. The most negative shift was about twice the largest reported for it, and for the four new elements with negative measured shifts, differences were no better than predicting none. So the check supports a large change's direction, and not its size. Most measured doses are unknown, and two values are inferred from abstracts. The other elements, and the gap, thickness and energy, are unchecked.", "properties": {"threshold shift": {"bar": "missed, with differences between layers 0.32 V off, where 0.25 was allowed and predicting no change gives 0.44, and two of three measured positive shifts not reproduced", "least_change_taken_as_resolved": "0.75 V"}}}, "limits": "There is no silicon channel, gate metal or fixed charge, and the layer was put at the interface by hand. The potentials have no explicit long-range electrostatics. PET-MAD's energies favour large dipoles more than r²SCAN's do, so it probably exaggerates differences between layers. The slab's free faces can set its gap. The melt's height is fixed by an assumed volume for each oxide, which the added thickness mostly repeats.", "zero_of_the_shifts": "The blank only adds HfO₂ to HfO₂, which should shift nothing, yet its vacuum step lies 0.26 ± 0.05 V from that of the stack with no layer, for an unknown cause. So the zero of these shifts is unsure by about that much, and those from the blank were mostly more negative than the measured ones.", "failed": "Only 90 of the 128 cells gave a value, which is too few for a fair mean. Left out: 27 because the gap was under 0.2 eV; 11 because an atom of the melt reached an outer face.", "run_times": ["melt and quench of 2 cells with the learned potential PET-MAD, 64 runs (162 atoms): 2,483 to 5,645 s each on 4 vCPUs (AMD EPYC, Intel Xeon).", "r²SCAN relaxation, 117 runs (162 atoms): 129 to 1,489 s each on 16 vCPUs (AMD EPYC, Intel Xeon).", "HSE06 single point, 3 runs (162 atoms): 426 to 849 s each on 16 vCPUs (AMD EPYC, Intel Xeon)."]}